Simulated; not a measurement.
{"formula": "K2FeP2O7", "space_group": "P-42_1m", "property": "pair of antisites", "of": {"defect": "Fe and K on each other's sites", "charge": 0}, "method": {"name": "r²SCAN+U (U = 2.5 eV on Fe) supercell, relaxed in a fixed cell", "program": "dft", "known_error": "It wasn't checked against measurement; in our tests larger cells changed it by up to 0.52 eV, and may change it by more where the two atoms aren't neighbours or leave their sites."}, "notes": ["Only the neutral defect was calculated, though in a crystal with a gap a charged one may cost less.", "The remaining notes are on the crystal's structure and ground state.", "In our tests on oxides, the gap in r²SCAN with a U missed measured ones by 0.5 eV on average, and was about as often too wide as too narrow.", "r²SCAN+U can choose the wrong magnetic order, or give one to a crystal that really has none."], "caution": "The crystal's structure or ground state is in some doubt; see the notes after the results.", "structure": {"cell": {"a": 8.118, "c": 5.511}, "sites": [["K", "4e", 0.1656, 0.6656, 0.4897], ["Fe", "2a", 0, 0, 0], ["P", "4e", 0.3665, 0.8665, 0.0389], ["O", "2c", 0, 0.5, 0.863], ["O", "4e", 0.3643, 0.8643, 0.7675], ["O", "8f", 0.0763, 0.2068, 0.8385]], "relaxed_in": "r²SCAN+U (U = 2.5 eV on Fe)", "starting_structure": "a measured one from the Crystallography Open Database"}, "values": {"energy_to_exchange_two_nearby_atoms_eV": null}, "ground_state": {"method": "r²SCAN+U", "program": "dft", "energy_above_hull_meV_per_atom": 0, "magnetic_order": "antiferromagnetic"}, "notes_on_the_results": {"notes": ["Its energy isn't settled. Of the 40 atoms over 5.2 Å away, it moves 2 by more than the 0.5 Å that is allowed. The largest such move is O's 1.09 Å, so the supercell may be too small for it, or the crystal unstable. It changes how the orbitals are filled over 5.2 Å away, so the supercell has left the crystal's state. In a supercell of 96 atoms that repeats every 11.5 Å, the calculation gave 2.61 eV for the exchange of Fe–K (4.13 Å). A lone swap's energy in this crystal may be very different, so nothing here counts as a value. A learned potential (PET-OMat) finds the crystal itself ready to distort, which may be its own error, so DFT started from the undistorted crystal. Other minima weren't looked for, and one may be lower.", "The remaining notes are on the crystal's structure and ground state.", "Learned potentials relaxed some other structures of this formula and put them higher, and DFT didn't calculate them, so one may still be lower."]}, "run_times": {"this_property": ["The learned potential PET-OMat, relaxations of a supercell with an antisite pair (96 atoms, 2 defect positions): 3.5 min on 16 vCPUs (AMD EPYC).", "r²SCAN+U relaxation in a fixed cell, 3 runs (96 atoms, 9 k-points, spin-polarised): from 3.9 min (10 steps) to 8.3 min (11 steps) on 16 vCPUs (AMD EPYC), summing to 20 min.", "r²SCAN+U single point, 4 runs (96 atoms, spin-polarised): from 81 s (9 k-points) to 2.0 min (16 k-points) on 16 vCPUs (AMD EPYC), summing to 6.9 min.", "r²SCAN+U single point (24 atoms, 36 k-points, spin-polarised): 28 s on 4 vCPUs (Intel Xeon).", "r²SCAN+U single point (24 atoms, 64 k-points, spin-polarised): 17 s on 16 vCPUs (AMD EPYC).", "Together these used 8.1 vCPU-hours.", "Its runs, timed or not, include those on the perfect crystal."]}}